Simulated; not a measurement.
{"formula": "Cr3Ir5", "space_group": "I4/mmm", "property": "plasma frequency and Fermi velocity", "method": {"name": "r²SCAN", "program": "The DFT code and BoltzTraP2 26.3.1", "known_error": "In our tests on 28 metals, its plasma frequencies missed the measured ones by 13% in the median and were mostly too high, most of all in the magnets Fe and FeSn, at 1.7 and 2.6 times the measured."}, "notes": ["BoltzTraP2 interpolated the bands from 598 irreducible k-points. The sums over the Fermi surface are at 300 K, without spin–orbit coupling. The plasma frequency is Drude's, unscreened. All electrons are taken to have one mean free path λ, which isn't calculated. Correlations that make electrons heavier are left out.", "These are the figures of the magnetic order that is given, and can change much with that order.", "The remaining notes are on the crystal's structure and ground state.", "r²SCAN can give a metal moments that are too large, or that the real one lacks, and can choose the wrong order.", "r²SCAN's large moments on Cr made several metals' volumes over 5% too large in our tests."], "structure": {"cell": {"a": 3.808, "c": 15.135}, "sites": [["Cr", "2a", 0, 0, 0], ["Cr", "4e", 0, 0, 0.2477], ["Ir", "2b", 0, 0, 0.5], ["Ir", "8g", 0, 0.5, 0.1252]], "relaxed_in": "r²SCAN", "starting_structure": "a calculated one from the Alexandria database"}, "values": {"plasma_frequency_eV": 4.44, "rms_fermi_velocity_1e5_m_per_s": 3.95, "resistivity_times_mean_free_path_1e-16_ohm_m2": 10.6, "lowest_plasma_frequency_eV": 2.9, "highest_plasma_frequency_eV": 5.03, "resistivity_times_mean_free_path_along_best_axis_1e-16_ohm_m2": 8.35, "resistivity_times_mean_free_path_along_worst_axis_1e-16_ohm_m2": 23.7}, "ground_state": {"method": "r²SCAN", "program": "dft", "energy_above_hull_meV_per_atom": 0, "magnetic_order": "antiferromagnetic"}, "notes_on_the_results": {"notes": ["The plasma frequency is 5.03 eV in the ab plane and 2.90 along c, with a root mean square of 4.44. On their own k-mesh, these sums have 0.66 states per eV and atom at the Fermi level.", "The resistivity times λ is 8.35 × 10⁻¹⁶ Ω m² in the ab plane and 23.7 along c, with a harmonic mean of 10.6."]}, "run_times": {"this_property": ["r²SCAN single point with band energies, 8 runs (16 atoms, 392 k-points, spin-polarised): from 23 s (bands at 45 k-points) to 2.2 min (bands at 320 k-points) on 16 vCPUs (Intel Xeon), summing to 8.9 min.", "BoltzTraP2, band interpolation and Boltzmann transport, 4 runs (16 atoms, 36 bands): from 9 s (98 irreducible k-points) to 12 s (45 irreducible k-points) on 4 vCPUs (Intel Xeon), summing to 40 s.", "Together these used 2.4 vCPU-hours."]}}